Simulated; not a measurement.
{"formula": "CrF4", "space_group": "P2_1/c", "property": "Bader charges", "method": {"name": "r²SCAN+U+rVV10 (U = 1 eV on Cr), with Bader's analysis of the density", "program": "our DFT code", "known_error": "In our tests on over 100 crystals, our DFT code's and VASP's mean charges of an element differed by 0.01 e in the median, and by about 0.3 e at most, in perchlorates, where our DFT code's match a calculation with all the electrons."}, "notes": ["Sites are numbered by element in the order of the structure's list, and are given only where an element's atoms differ by 0.05 e or more.", "A Bader charge is not an oxidation state: in a salt it's usually smaller, and in an alloy it also counts how the atoms share the space.", "Our own script averages the atoms' charges, and gives any maximum of the density on a bond between two like atoms of a non-metal or metalloid to those atoms.", "The remaining notes are on the crystal's structure and ground state.", "In our tests on five chlorides and bromides, the gap in r²SCAN with a U was up to 1.5 eV too narrow. We have tested no fluoride, whose gap may be several eV too narrow.", "r²SCAN+U+rVV10 can choose the wrong magnetic order, or give one to a crystal that really has none."], "caution": "The crystal's structure or ground state is in some doubt; see the notes after the results.", "values": {"mean_charges_e": {"Cr": 2.33, "F": -0.58}, "charges_of_unlike_sites_e": {"F1": -0.64, "F2": -0.52}, "mean_basin_volumes_Å3": {"Cr": 6.5, "F": 12.8}}, "structure": {"cell": {"a": 5.166, "b": 4.771, "c": 5.232, "beta": 116.81}, "sites": [["Cr", "2a", 0, 0, 0], ["F", "4e", 0.1148, 0.1883, 0.358], ["F", "4e", 0.3451, 0.6396, 0.6249]], "relaxed_in": "r²SCAN+U+rVV10 (U = 1 eV on Cr)", "starting_structure": "a calculated one from the Open Quantum Materials Database"}, "ground_state": {"method": "r²SCAN+U+rVV10", "program": "our DFT code", "energy_above_hull_meV_per_atom": 40, "magnetic_order": "ferromagnetic", "kind_of_order_is_decided_in_this_method": false}, "notes_on_the_results": {"notes": ["The remaining notes are on the crystal's structure and ground state.", "The crystal lies 40 meV per atom above another structure of this formula, a measured one (COD 1535142) in space group C2/c.", "The magnetic order is undecided, since the lowest states are too close to rank with confidence.", "The gap depends on the order: in r²SCAN+U+rVV10 and on the same k-points, another state, with opposed spins and no net moment, has a gap that is 0.10 eV wider."]}, "run_times": {"this_property": ["Our DFT code, r²SCAN+U+rVV10 single point with Bader charges (10 atoms, 336 k-points, spin-polarised): 30 s on 16 vCPUs (Intel Xeon)."]}}